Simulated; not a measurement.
{"formula": "Mn2AsP", "space_group": "Pmmn", "property": "plasma frequency and Fermi velocity", "method": {"name": "r²SCAN", "program": "The DFT code and BoltzTraP2 26.3.1", "known_error": "In our tests on 28 metals, its plasma frequencies missed the measured ones by 13% in the median and were mostly too high, most of all in the magnets Fe and FeSn, at 1.7 and 2.6 times the measured."}, "notes": ["BoltzTraP2 interpolated the bands from 4496 irreducible k-points. The sums over the Fermi surface are at 300 K, without spin–orbit coupling. The plasma frequency is Drude's, unscreened. All electrons are taken to have one mean free path λ, which isn't calculated. Correlations that make electrons heavier are left out.", "These are the figures of the magnetic order that is given, and can change much with that order.", "The remaining notes are on the crystal's structure and ground state.", "r²SCAN can give a metal moments that are too large, or that the real one lacks, and can choose the wrong order.", "r²SCAN's large moments on Mn made several metals' volumes over 5% too large in our tests."], "caution": "The crystal's structure or ground state is in some doubt; see the notes after the results.", "structure": {"origin_choice": 2, "cell": {"a": 3.604, "b": 5.744, "c": 6.132}, "sites": [["Mn", "4e", 0.25, 0.0005, 0.2217], ["As", "2a", 0.25, 0.25, 0.5826], ["P", "2b", 0.25, 0.75, 0.9082]], "relaxed_in": "r²SCAN", "starting_structure": "a calculated one from the Open Quantum Materials Database"}, "values": {"plasma_frequency_eV": 2.74, "rms_fermi_velocity_1e5_m_per_s": 3.1, "resistivity_times_mean_free_path_1e-16_ohm_m2": 22.9, "lowest_plasma_frequency_eV": 2.18, "highest_plasma_frequency_eV": 3.09, "resistivity_times_mean_free_path_along_best_axis_1e-16_ohm_m2": 17.9, "resistivity_times_mean_free_path_along_worst_axis_1e-16_ohm_m2": 36.9}, "ground_state": {"method": "r²SCAN", "program": "dft", "energy_above_hull_meV_per_atom": 11, "magnetic_order": "antiferromagnetic"}, "notes_on_the_results": {"notes": ["The plasma frequency is 3.09 eV along a, 2.85 along b and 2.18 along c, with a root mean square of 2.74. On their own k-mesh, these sums have 0.47 states per eV and atom at the Fermi level.", "The resistivity times λ is 17.9 × 10⁻¹⁶ Ω m² along a, 20.9 along b and 36.9 along c, with a harmonic mean of 22.9.", "The remaining notes are on the crystal's structure and ground state.", "The crystal's relaxation moved far from the starting structure.", "The crystal's relaxation began in space group P2_1/m with 8 atoms in the primitive cell, and ended within 0.03 Å of the higher symmetry of space group Pmmn.", "Against the structure on which the magnetic orders were first compared, the lowest one's relaxation strains the crystal by up to 3.3% and shifts atoms by up to 0.07 Å."]}, "run_times": {"this_property": ["r²SCAN single point with band energies, 22 runs (16 atoms, 336 k-points, spin-polarised): from 30 s (bands at 88 k-points) to 93 s (bands at 320 k-points) on 16 vCPUs (AMD EPYC), summing to 20 min.", "BoltzTraP2, band interpolation and Boltzmann transport, 4 runs (16 atoms, 18 bands): from 3 s (88 irreducible k-points) to 15 s (1,644 irreducible k-points) on 4 vCPUs (Intel Xeon), summing to 27 s.", "BoltzTraP2, band interpolation and Boltzmann transport (16 atoms, 18 bands, 4,496 irreducible k-points): 50 s on 32 vCPUs (AMD EPYC).", "Together these used 5.7 vCPU-hours."]}}